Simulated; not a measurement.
{"formula": "ZrCo2Ge2", "space_group": "I4/mmm", "property": "Bader charges", "method": {"name": "r²SCAN, with Bader's analysis of the density", "program": "our DFT code", "known_error": "In our tests on over 100 crystals, our DFT code's and VASP's mean charges of an element differed by 0.01 e in the median, and by about 0.3 e at most, in perchlorates, where our DFT code's match a calculation with all the electrons."}, "notes": ["A Bader charge is not an oxidation state: in a salt it's usually smaller, and in an alloy it also counts how the atoms share the space.", "Our own script averages the atoms' charges, and gives any maximum of the density on a bond between two like atoms of a non-metal or metalloid to those atoms.", "Electrons between the atoms, as in an electride, count as an atom's unless the density has a maximum there.", "The remaining notes are on the crystal's structure and ground state.", "r²SCAN puts the magnetic metals Cr, Fe and Co too low in energy beside many of their compounds, so one that has been made can seem unstable, most of all where that element is among its competing phases.", "r²SCAN can give a metal moments that are too large, or that the real one lacks, and can choose the wrong order."], "caution": "The crystal's structure or ground state is in some doubt; see the notes after the results.", "structure": {"cell": {"a": 3.853, "c": 9.811}, "sites": [["Zr", "2a", 0, 0, 0], ["Co", "4d", 0, 0.5, 0.25], ["Ge", "4e", 0, 0, 0.3758]], "relaxed_in": "r²SCAN", "starting_structure": "a calculated one from the Open Quantum Materials Database"}, "values": {"mean_charges_e": {"Zr": 1.66, "Co": -0.29, "Ge": -0.54}, "mean_basin_volumes_Å3": {"Zr": 14.6, "Co": 12.7, "Ge": 16.4}}, "ground_state": {"method": "r²SCAN", "program": "our DFT code", "energy_above_hull_meV_per_atom": 47, "magnetic_order": "antiferromagnetic", "kind_of_order_is_decided_in_this_method": false}, "notes_on_the_results": {"notes": ["The remaining notes are on the crystal's structure and ground state.", "The magnetic order is undecided, since the lowest states are too close to rank with confidence.", "In its magnetic order, a distortion strains the crystal by up to 1.2%, which is averaged out in the structure that is given."]}, "run_times": {"this_property": ["Our DFT code, r²SCAN single point with Bader charges (10 atoms, 600 k-points, spin-polarised): 47 s on 16 vCPUs (AMD EPYC)."]}}